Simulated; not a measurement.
{"formula": "NaVO2F2", "space_group": "P2_1", "property": "Seebeck coefficient against doping and temperature", "of": {"carriers": "holes"}, "method": {"name": "Boltzmann equation at a constant relaxation time, on r²SCAN's bands with spin–orbit coupling", "program": "The DFT code and BoltzTraP2 26.3.1", "known_error": "In our only tests with gaps over 1 eV in r²SCAN, on three oxides and TiCoSb, whose gaps reach 2.2 eV, it fell short of all 14 measured coefficients, typically by a third."}, "notes": ["BoltzTraP2 interpolated the bands from 349 k-points that symmetry leaves distinct, and misses further points near the edges by about 1 meV.", "Each mass is that of one parabolic band with as many holes and the same conductivity or Seebeck coefficient.", "While one sign of carrier conducts, the coefficient depends on how the relaxation time changes with energy, and not on its length. The second set of values has scattering in proportion to the density of states, which in doped crystals missed measurements by more, nearly always falling short, and sometimes had the wrong sign.", "Doping only moves the Fermi level in the static crystal's bands, which is crude at 10²¹ per cm³. Phonon drag and polarons are left out, and whether the crystal can be so doped or so heated isn't calculated.", "The remaining notes are on the crystal's structure and ground state.", "In a chromate or an alkali metal's vanadate, the gap in r²SCAN can be too wide, as four were by 15 to 23% in our tests."], "caution": "Some of these results are doubtful; see the notes after them.", "values": {"net_doping_per_cm3": [1e+18, 1e+19, 1e+20, 1e+21], "seebeck_coefficient_microvolt_per_K": {"300 K": [758, 559, 361, 163], "600 K": [799, 600, 402, 199], "900 K": [815, 617, 418, 215]}, "seebeck_coefficient_with_scattering_by_density_of_states_microvolt_per_K": {"300 K": [759, 561, 366, 188], "600 K": [826, 627, 429, 228], "900 K": [839, 640, 442, 238]}, "seebeck_coefficient_by_axis_microvolt_per_K": {"best conducting": {"300 K": [762, 564, 366, 166], "600 K": [801, 602, 404, 201], "900 K": [816, 618, 419, 216]}, "second": {"300 K": [697, 499, 300, 98], "600 K": [744, 546, 347, 148], "900 K": [779, 581, 382, 186]}, "third": {"300 K": [696, 498, 300, 113], "600 K": [802, 604, 407, 225], "900 K": [867, 669, 471, 279]}}, "conductivity_over_relaxation_time_1e18_per_ohm_m_s": {"300 K": [0.013, 0.13, 1.3, 13], "600 K": [0.012, 0.12, 1.2, 12], "900 K": [0.012, 0.12, 1.2, 12]}, "conductivity_over_relaxation_time_by_axis_1e18_per_ohm_m_s": {"best conducting": {"300 K": [0.036, 0.36, 3.6, 36], "600 K": [0.035, 0.35, 3.5, 35], "900 K": [0.034, 0.34, 3.4, 33]}, "second": {"300 K": [0.0024, 0.024, 0.23, 1.7], "600 K": [0.0014, 0.014, 0.14, 1.2], "900 K": [0.0011, 0.011, 0.11, 0.94]}, "third": {"300 K": [0.00025, 0.0025, 0.024, 0.18], "600 K": [0.00018, 0.0018, 0.018, 0.17], "900 K": [0.0002, 0.002, 0.02, 0.2]}}, "fermi_level_below_the_valence_band_top_eV": {"300 K": [-0.17, -0.11, -0.05, 0.03], "600 K": [-0.38, -0.26, -0.14, 0.0], "900 K": [-0.6, -0.42, -0.24, -0.04]}, "conductivity_mass_in_electron_masses": {"300 K": [2.2, 2.2, 2.2, 2.2], "600 K": [2.3, 2.3, 2.3, 2.3], "900 K": [2.4, 2.4, 2.4, 2.5]}, "seebeck_mass_in_electron_masses": {"300 K": [7.7, 7.7, 7.7, 6.9], "600 K": [5.3, 5.3, 5.3, 4.8], "900 K": [4.0, 4.0, 4.0, 3.6]}, "highest_power_factor_over_relaxation_time_1e10_W_per_m_K2_s": {"300 K": 34, "600 K": 48, "900 K": 53}, "doping_at_that_power_factor_per_cm3": {"300 K": 9e+20, "600 K": 1e+21, "900 K": 1e+21}, "seebeck_coefficient_at_that_power_factor_microvolt_per_K": {"300 K": 176, "600 K": 199, "900 K": 215}, "gap_of_these_bands_eV": 2.61}, "structure": {"cell": {"a": 6.38, "b": 3.532, "c": 7.151, "beta": 109.55}, "sites": [["Na", "2a", 0.1294, 0, 0.2143], ["V", "2a", 0.3638, 0.0394, 0.7854], ["O", "2a", 0.2162, 0.0427, 0.5582], ["O", "2a", 0.4065, 0.5116, 0.8598], ["F", "2a", 0.1237, 0.9988, 0.8873], ["F", "2a", 0.3587, 0.4985, 0.2423]], "relaxed_in": "r²SCAN", "starting_structure": "a measured one from the Crystallography Open Database"}, "ground_state": {"method": "r²SCAN", "program": "dft", "energy_above_hull_meV_per_atom": 0, "magnetic_order": "none"}, "notes_on_the_results": {"notes": ["The bands have a gap of 2.61 eV, against a gap of 2.62 eV without spin–orbit coupling.", "Within 0.3 eV of their top, the valence bands have maxima at a point near k = (0, 0.32, 0.5) (2 valleys) and at the zone-boundary point k = (0, 0.5, 0.5) (one valley, in one spin–orbit branch, 0.29 eV lower). Here k is in the reciprocal axes of the conventional cell. Valleys with a barrier of under 15 meV between them count as one. Where the coupling parts the spins, a valley that is named for a point may lie beside it.", "The values without an axis are for grains of all orientations side by side. In so low a symmetry the axes are the conductivity's principal ones, which are found anew at each doping and temperature. It can conduct under 5% as well along the second and along the third as it does at best, so the coefficient there is of little use.", "The highest power factor is sought among the dopings of 10¹⁷ to 10²¹ per cm³ that give the coefficient the carriers' own sign, and leave the Fermi level within 0.5 eV of the gap. At 600 and 900 K it is still rising at one of those limits."]}, "run_times": {"this_property": ["r²SCAN+SOC single point with band energies, 2 runs (12 atoms, 60 k-points): 21 s (bands at 80 k-points) and 72 s (bands at 309 k-points) on 16 vCPUs.", "BoltzTraP2, band interpolation and Boltzmann transport (12 atoms, 16 bands, 349 irreducible k-points): 8 s on 4 vCPUs (AMD EPYC).", "BoltzTraP2, band interpolation and search for valleys (12 atoms, 16 bands, 349 irreducible k-points): 3 s on 4 vCPUs (AMD EPYC).", "Together these used 26 vCPU-minutes."]}}